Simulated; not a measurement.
{"formula": "AuCrO4", "space_group": "P2_1/m", "property": "band gap", "method": {"name": "HSE06, without phonons or spin–orbit coupling, but for the values that name the coupling", "program": "dft", "known_error": "We have no test on such magnets, and in our tests on 44 magnetic insulators of 3d metals HSE06 missed the measured gap by 0.7 eV on average."}, "notes": ["Whether the gap is direct is judged in the zone of the magnetic cell, which is twice as large as the crystal's primitive cell and folds its bands.", "That is with the moments along c, and is only an estimate, since a magnet's band edges may be other states in the two methods.", "The remaining notes are on the crystal's structure and ground state.", "r²SCAN+U can choose the wrong magnetic order, or give one to a crystal that really has none."], "structure": {"cell": {"a": 4.864, "b": 7.319, "c": 5.204, "beta": 109.3}, "sites": [["Au", "2a", 0, 0, 0], ["Cr", "2e", 0.4028, 0.25, 0.6985], ["O", "2e", 0.364, 0.25, 0.3827], ["O", "2e", 0.7768, 0.25, 0.8964], ["O", "4f", 0.2561, 0.0619, 0.7706]], "relaxed_in": "r²SCAN+U (U = 1 eV on Cr)", "starting_structure": "a calculated one from the Alexandria database"}, "values": {"band_gap_eV": 1.09, "gap_type": "direct", "least_direct_gap_eV": 1.09, "band_gap_with_spin_orbit_eV": 1.08, "sizes_of_the_largest_moments_within_atomic_spheres_μB": {"Au": 0.33}}, "ground_state": {"method": "r²SCAN+U", "program": "dft", "energy_above_hull_meV_per_atom": 86, "band_gap_eV": 0.19, "band_gap_with_spin_orbit_eV": 0.18, "magnetic_order": "antiferromagnetic"}, "notes_on_the_results": {"notes": ["The gap with spin–orbit coupling is HSE06's, less the 0.01 eV that the coupling takes from the gap in r²SCAN+U on this structure.", "The coupling changes the ground state's gap by at most a third, and on average narrows its direct gaps by under a third of the least one, so the bands are taken not to be inverted by it.", "The remaining notes are on the crystal's structure and ground state.", "The crystal's relaxation began in space group Cmcm with 12 atoms in the primitive cell, and didn't keep that symmetry."]}, "run_times": {"this_property": ["HSE06 single point with band energies, 6 runs (24 atoms, 24 k-points, spin-polarised): from 1.7 min (bands at 5 k-points) to 2.6 min (bands at 15 k-points) on 16 vCPUs (AMD EPYC), summing to 12 min."]}}